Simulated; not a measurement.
{"material": "amorphous Nb₁O₁.₅₂N₀.₆₅ on monolayer MoTe₂", "family": "amorphous insulators on monolayer channels", "design": {"channel": "MoTe2", "host": "Nb", "guest": null, "share": 0.5, "nitrogen": 0.3}, "what": "one periodic stack of amorphous Nb₁O₁.₅₂N₀.₆₅ and monolayer MoTe₂, with two interfaces", "formula": "Mo12Nb44H8N30O69Te24", "method": "A stack is periodic, with one perfect trigonal prismatic sheet of 12 formula units between the two faces of a film of the insulator. The film was melted and quenched alone by the learned potential PET-MAD, with every mass set to 25 u, and four hydrogens on each face, which extra anions balance (two H₂O in an oxide). Restraints kept it within 21 Å, the anions apart, and each hydrogen on an anion near its face. That potential, with D3's dispersion, laid the sheet on the film and set the stack's height. Then r²SCAN+rVV10 relaxed its atoms for up to about eight steps at Γ, and r²SCAN at one other k-point lined up the sheet and the film's middle by the potentials at their atoms. The insulator's edges are medians over 6 cells of the glass alone, which PET-MAD quenched and r²SCAN relaxed. They are from PBE0 with 1/ε∞ of exact exchange, in one snapshot of PET-MAD's zero-point and 300 K vibrations. The sheet is cut from the 2H crystal, as r²SCAN+rVV10 relaxes that. Its edges are the free sheet's in HSE06, each moved as spin–orbit coupling moves r²SCAN's. The code is our DFT code, but for the crystal, the spin–orbit shifts and the glass's ε∞, which are VASP's.", "check_against_measurements": {"summary": "This method failed its check, against 20 barriers for holes by photoemission on MoS₂ and WS₂ of one or more layers. A change of insulator was 1.31 eV off (root mean square), where 0.5 was allowed and predicting no change gives 1.28. The values were 1.0 eV off, and the worst, one each of TiO₂ and ZnO, 2.5 eV. Three changes of channel on silica were 0.95 eV off, against 0.57. Six conduction edges by internal photoemission were from 0.4 eV too low to 1.4 eV too high. These figures are from before hydrogen was tethered to the anions in the melt. The channel's gap, which the barrier for electrons subtracts, is unchecked, as are the density, the permittivity and the bonds.", "properties": {}}, "caveats": ["The barriers rest on the dipoles of the film's faces, which the potential and the assumed amount of hydrogen set, and the standard errors leave that out. The potential feels no long-range field, and nothing keeps a film unpolarised. So a stack's barriers are for the film's middle, between faces whose own can differ by 2 eV. An insulator that is grown on a sheet may meet it quite differently, and its screening of the sheet's gap isn't included.", "A stack has a gap if r²SCAN gives it over 0.3 eV at its one k-point. The others are averaged in, and the mean is unsound if they are the majority.", "By our own rule, a cell is partly crystallised if its cations' strongest Bragg peak is over half a perfect crystal's. Glassy ones have 0.15 to 0.4 of it, and some lie between.", "The hybrid's gaps of these glasses can miss those of real films by about 2 eV either way. Silica's is 9.9 eV against a measured 8.9 (Afanas'ev and Stesmans, 2000).", "The quick quench leaves defects in some films, such as molecules of water, or silicon with under four anions."], "this_stack": {"electron_barrier_ev": -0.467, "hole_barrier_ev": 2.698, "r2scan_gap_at_one_k_point_ev": 0.319}, "mean_of_all_stacks": {"electron_barrier_ev": -0.351, "hole_barrier_ev": 2.582, "percent_with_a_gap": 81.25}, "partly_crystallised": false, "strongest_bragg_peak_of_the_cations": 0.177, "closest_pair_across_without_hydrogen": {"atoms": "Te–O", "angstrom": 3.02}, "hydrogens_on_no_anion": 0, "oxygens_with_two_or_more_hydrogens": 0, "quench_ps": 14.1, "structure_from_learned_potential": {"lattice_angstrom": [[12.271, 0.0, 0.0], [-6.135, 10.627, 0.0], [0.0, 0.0, 25.614]], "sites_fractional": [["Mo", 0.1784, 0.6946, 0.0561], ["Te", 0.8459, 0.3603, 0.9864], ["Te", 0.8451, 0.3618, 0.1276], ["Mo", 0.3463, 0.0279, 0.0576], ["Te", 0.0117, 0.6938, 0.9856], ["Te", 0.0119, 0.6935, 0.1269], ["Mo", 0.1784, 0.1937, 0.0568], ["Te", 0.8476, 0.8623, 0.9853], ["Te", 0.8448, 0.8599, 0.1258], ["Mo", 0.3458, 0.528, 0.0561], ["Te", 0.0116, 0.1958, 0.987], ["Te", 0.0105, 0.1925, 0.1264], ["Mo", 0.5128, 0.861, 0.0558], ["Te", 0.1778, 0.527, 0.9865], ["Te", 0.1801, 0.5297, 0.1261], ["Mo", 0.5114, 0.3606, 0.0564], ["Te", 0.1798, 0.0258, 0.9876], ["Te", 0.1783, 0.027, 0.1275], ["Mo", 0.6791, 0.6955, 0.0546], ["Te", 0.3449, 0.3602, 0.9861], ["Te", 0.3451, 0.3612, 0.1267], ["Mo", 0.8448, 0.0272, 0.0559], ["Te", 0.5111, 0.694, 0.9852], ["Te", 0.5136, 0.6945, 0.1256], ["Mo", 0.6793, 0.1951, 0.0568], ["Te", 0.3456, 0.8616, 0.9863], ["Te", 0.3463, 0.86, 0.1264], ["Mo", 0.846, 0.5276, 0.0562], ["Te", 0.5116, 0.1933, 0.9869], ["Te", 0.5131, 0.1961, 0.1274], ["Mo", 0.0122, 0.86, 0.0566], ["Te", 0.6785, 0.5262, 0.9857], ["Te", 0.6789, 0.5304, 0.1246], ["Mo", 0.0113, 0.3616, 0.0576], ["Te", 0.6789, 0.0283, 0.9858], ["Te", 0.6788, 0.0278, 0.1263], ["Nb", 0.9936, 0.2506, 0.53], ["O", 0.0054, 0.5319, 0.5042], ["Nb", 0.2479, 0.7104, 0.3197], ["N", 0.775, 0.6928, 0.261], ["O", 0.5884, 0.9991, 0.8081], ["Nb", 0.7523, 0.0329, 0.6812], ["O", 0.876, 0.6977, 0.7363], ["O", 0.3159, 0.407, 0.2743], ["O", 0.2916, 0.2234, 0.3636], ["N", 0.1177, 0.1375, 0.8884], ["N", 0.6229, 0.437, 0.6345], ["Nb", 0.6751, 0.0554, 0.5074], ["N", 0.8619, 0.5634, 0.3126], ["Nb", 0.9444, 0.7406, 0.8023], ["O", 0.3645, 0.8662, 0.7548], ["N", 0.7145, 0.9383, 0.7471], ["O", 0.223, 0.1093, 0.5925], ["Nb", 0.7255, 0.5611, 0.6929], ["O", 0.3496, 0.0154, 0.5211], ["O", 0.1044, 0.1779, 0.2739], ["Nb", 0.3774, 0.5482, 0.665], ["N", 0.8322, 0.0501, 0.5174], ["O", 0.8734, 0.5544, 0.4241], ["O", 0.73, 0.117, 0.6148], ["O", 0.4522, 0.6882, 0.7216], ["Nb", 0.0337, 0.0406, 0.6282], ["N", 0.2748, 0.9663, 0.3837], ["Nb", 0.8483, 0.902, 0.5184], ["O", 0.5267, 0.5379, 0.8204], ["N", 0.8893, 0.3564, 0.4143], ["Nb", 0.4437, 0.1983, 0.3497], ["N", 0.069, 0.9088, 0.2761], ["Nb", 0.7438, 0.5616, 0.5693], ["N", 0.1002, 0.6527, 0.3573], ["N", 0.1712, 0.0679, 0.4681], ["O", 0.6251, 0.8049, 0.3539], ["O", 0.133, 0.8349, 0.5722], ["O", 0.047, 0.9094, 0.6573], ["O", 0.6093, 0.6003, 0.7047], ["Nb", 0.5312, 0.8639, 0.755], ["O", 0.3415, 0.4485, 0.7333], ["O", 0.508, 0.1678, 0.642], ["Nb", 0.1533, 0.6691, 0.4792], ["N", 0.8395, 0.0935, 0.3718], ["O", 0.2737, 0.4851, 0.8333], ["O", 0.3617, 0.9095, 0.6155], ["N", 0.2099, 0.5833, 0.4336], ["O", 0.8953, 0.1025, 0.8286], ["Nb", 0.8344, 0.4171, 0.4733], ["O", 0.4686, 0.6785, 0.4869], ["O", 0.6582, 0.3404, 0.4686], ["O", 0.5534, 0.0769, 0.4596], ["N", 0.2205, 0.523, 0.645], ["N", 0.8155, 0.181, 0.7223], ["O", 0.764, 0.2595, 0.8057], ["N", 0.3921, 0.8036, 0.366], ["O", 0.0249, 0.393, 0.8611], ["O", 0.7227, 0.4393, 0.7417], ["Nb", 0.1642, 0.0797, 0.3046], ["Nb", 0.2367, 0.256, 0.7276], ["O", 0.0363, 0.229, 0.4562], ["O", 0.6453, 0.9375, 0.447], ["Nb", 0.8257, 0.6917, 0.439], ["O", 0.3094, 0.3487, 0.461], ["Nb", 0.3801, 0.6833, 0.4249], ["O", 0.4349, 0.1971, 0.4297], ["O", 0.8229, 0.6135, 0.8478], ["O", 0.5701, 0.5638, 0.3077], ["O", 0.4668, 0.6775, 0.6119], ["N", 0.2488, 0.8105, 0.2609], ["Nb", 0.9256, 0.7772, 0.3073], ["O", 0.3873, 0.4197, 0.6295], ["Nb", 0.8182, 0.3523, 0.7403], ["Nb", 0.6887, 0.4995, 0.2869], ["Nb", 0.4117, 0.5803, 0.7926], ["O", 0.1152, 0.1776, 0.6757], ["Nb", 0.1991, 0.2272, 0.4251], ["O", 0.6158, 0.1708, 0.5513], ["O", 0.0344, 0.5959, 0.6123], ["Nb", 0.505, 0.2007, 0.4943], ["Nb", 0.6804, 0.7715, 0.285], ["N", 0.8201, 0.6846, 0.5144], ["O", 0.6764, 0.6152, 0.4127], ["Nb", 0.1286, 0.5217, 0.5867], ["O", 0.9667, 0.7801, 0.3821], ["Nb", 0.126, 0.9305, 0.416], ["O", 0.1292, 0.7523, 0.6901], ["O", 0.5753, 0.5446, 0.5498], ["O", 0.0439, 0.1795, 0.5773], ["Nb", 0.1766, 0.0008, 0.5384], ["N", 0.9819, 0.3686, 0.3197], ["O", 0.483, 0.7476, 0.8156], ["O", 0.8388, 0.8668, 0.3291], ["O", 0.4006, 0.5708, 0.3794], ["Nb", 0.7548, 0.926, 0.3967], ["O", 0.3705, 0.2491, 0.694], ["Nb", 0.0325, 0.7475, 0.6308], ["Nb", 0.9447, 0.506, 0.3583], ["N", 0.5172, 0.0923, 0.3498], ["O", 0.1408, 0.4132, 0.533], ["Nb", 0.103, 0.4371, 0.7941], ["Nb", 0.3618, 0.8672, 0.5442], ["O", 0.0777, 0.0326, 0.3707], ["Nb", 0.4619, 0.3049, 0.6267], ["O", 0.2411, 0.5564, 0.298], ["Nb", 0.4151, 0.5607, 0.3068], ["N", 0.5383, 0.9291, 0.5516], ["O", 0.7937, 0.3506, 0.6612], ["N", 0.9802, 0.4677, 0.7565], ["N", 0.1011, 0.7518, 0.8057], ["N", 0.8502, 0.873, 0.4431], ["O", 0.7308, 0.9123, 0.2398], ["Nb", 0.9606, 0.2555, 0.3889], ["O", 0.9652, 0.8954, 0.8246], ["Nb", 0.5352, 0.0375, 0.6232], ["N", 0.8452, 0.6574, 0.6294], ["O", 0.5792, 0.3549, 0.3329], ["Nb", 0.762, 0.1033, 0.7936], ["O", 0.1095, 0.8021, 0.4664], ["O", 0.3507, 0.8244, 0.4651], ["N", 0.24, 0.682, 0.5456], ["O", 0.8661, 0.99, 0.6465], ["Nb", 0.0449, 0.0789, 0.8263], ["Nb", 0.1341, 0.3533, 0.2828], ["O", 0.4597, 0.2712, 0.5504], ["O", 0.6687, 0.4186, 0.2292], ["O", 0.6981, 0.808, 0.56], ["O", 0.2314, 0.604, 0.7661], ["Nb", 0.5406, 0.6724, 0.5501], ["O", 0.1309, 0.3026, 0.3665], ["Nb", 0.2001, 0.7387, 0.7529], ["N", 0.5626, 0.9553, 0.6812], ["O", 0.4996, 0.7065, 0.2647], ["O", 0.1002, 0.3041, 0.7633], ["O", 0.9578, 0.3465, 0.5904], ["N", 0.998, 0.9506, 0.5554], ["Nb", 0.7843, 0.3022, 0.5932], ["N", 0.1874, 0.1429, 0.7816], ["O", 0.8252, 0.252, 0.5098], ["N", 0.7889, 0.4369, 0.553], ["Nb", 0.4316, 0.9695, 0.3994], ["O", 0.0745, 0.359, 0.2225], ["O", 0.3347, 0.1283, 0.2876], ["H", 0.3274, 0.8579, 0.2387], ["H", 0.9104, 0.3275, 0.2928], ["H", 0.8169, 0.9802, 0.2404], ["H", 0.1923, 0.8494, 0.2573], ["H", 0.2042, 0.1961, 0.9032], ["H", 0.6162, 0.5698, 0.8203], ["H", 0.8062, 0.5284, 0.8507], ["H", 0.0566, 0.3573, 0.8864]]}, "structure_after_r2scan": {"lattice_angstrom": [[12.271, 0.0, 0.0], [-6.135, 10.627, 0.0], [0.0, 0.0, 25.614]], "sites_fractional": [["Mo", 0.1882, 0.7291, 0.051], ["Te", 0.8547, 0.3965, 0.9818], ["Te", 0.8545, 0.3957, 0.1229], ["Mo", 0.3565, 0.0626, 0.0512], ["Te", 0.0207, 0.7274, 0.9809], ["Te", 0.0223, 0.7293, 0.122], ["Mo", 0.1881, 0.2276, 0.0506], ["Te", 0.8559, 0.8947, 0.9794], ["Te", 0.8552, 0.895, 0.1199], ["Mo", 0.3547, 0.5617, 0.0508], ["Te", 0.02, 0.2309, 0.9823], ["Te", 0.0184, 0.2245, 0.12], ["Mo", 0.5215, 0.8944, 0.0498], ["Te", 0.1877, 0.5621, 0.9811], ["Te", 0.1898, 0.5641, 0.1218], ["Mo", 0.5207, 0.3946, 0.0515], ["Te", 0.1897, 0.0603, 0.9811], ["Te", 0.1889, 0.062, 0.1214], ["Mo", 0.6878, 0.729, 0.0499], ["Te", 0.3549, 0.3947, 0.9807], ["Te", 0.3534, 0.3945, 0.1215], ["Mo", 0.8524, 0.0597, 0.0496], ["Te", 0.5205, 0.7273, 0.9795], ["Te", 0.5218, 0.7286, 0.1206], ["Mo", 0.6884, 0.2295, 0.0516], ["Te", 0.3543, 0.8953, 0.9802], ["Te", 0.3568, 0.8958, 0.1202], ["Mo", 0.8547, 0.5622, 0.0521], ["Te", 0.5223, 0.2293, 0.981], ["Te", 0.5216, 0.2289, 0.1221], ["Mo", 0.0223, 0.8948, 0.0508], ["Te", 0.6877, 0.5604, 0.9812], ["Te", 0.6871, 0.564, 0.1212], ["Mo", 0.0211, 0.3973, 0.0524], ["Te", 0.6872, 0.0631, 0.9799], ["Te", 0.6875, 0.0606, 0.1205], ["Nb", 0.996, 0.2429, 0.5333], ["O", 0.004, 0.5087, 0.5133], ["Nb", 0.2628, 0.7153, 0.3107], ["N", 0.784, 0.6866, 0.265], ["O", 0.5636, 0.9967, 0.8056], ["Nb", 0.7422, 0.014, 0.6882], ["O", 0.8554, 0.7098, 0.7371], ["O", 0.3199, 0.3962, 0.2809], ["O", 0.2904, 0.214, 0.3666], ["N", 0.1217, 0.1791, 0.8796], ["N", 0.6216, 0.4281, 0.6363], ["Nb", 0.6674, 0.0361, 0.5104], ["N", 0.8514, 0.5249, 0.3212], ["Nb", 0.9291, 0.7521, 0.8027], ["O", 0.3236, 0.8142, 0.7542], ["N", 0.6986, 0.9266, 0.7526], ["O", 0.2199, 0.0963, 0.5926], ["Nb", 0.7251, 0.5634, 0.6941], ["O", 0.3459, 0.0049, 0.5215], ["O", 0.1027, 0.1781, 0.2743], ["Nb", 0.3806, 0.5406, 0.6687], ["N", 0.8301, 0.0409, 0.5214], ["O", 0.9211, 0.5655, 0.4318], ["O", 0.721, 0.1, 0.6167], ["O", 0.4414, 0.6719, 0.7254], ["Nb", 0.0284, 0.0284, 0.6313], ["N", 0.2736, 0.9621, 0.3873], ["Nb", 0.8462, 0.895, 0.5182], ["O", 0.5406, 0.555, 0.817], ["N", 0.8953, 0.349, 0.4171], ["Nb", 0.44, 0.187, 0.3507], ["N", 0.0731, 0.9168, 0.2746], ["Nb", 0.738, 0.5436, 0.5704], ["N", 0.1078, 0.6652, 0.3372], ["N", 0.1691, 0.0655, 0.47], ["O", 0.6258, 0.8014, 0.3544], ["O", 0.1352, 0.822, 0.572], ["O", 0.0479, 0.8988, 0.6575], ["O", 0.594, 0.5853, 0.6984], ["Nb", 0.4996, 0.8556, 0.7608], ["O", 0.3336, 0.4342, 0.7367], ["O", 0.5204, 0.1643, 0.6406], ["Nb", 0.1283, 0.6598, 0.4811], ["N", 0.8387, 0.0828, 0.3756], ["O", 0.2735, 0.4524, 0.8374], ["O", 0.3538, 0.8987, 0.6171], ["N", 0.1744, 0.5781, 0.429], ["O", 0.8767, 0.0907, 0.8302], ["Nb", 0.8392, 0.4048, 0.4765], ["O", 0.4392, 0.6556, 0.4884], ["O", 0.6642, 0.3285, 0.4685], ["O", 0.5499, 0.0584, 0.4597], ["N", 0.2248, 0.5204, 0.6463], ["N", 0.8113, 0.1701, 0.7244], ["O", 0.7668, 0.2608, 0.8051], ["N", 0.3856, 0.7921, 0.3692], ["O", 0.0179, 0.3875, 0.8675], ["O", 0.7469, 0.449, 0.7399], ["Nb", 0.1669, 0.084, 0.3045], ["Nb", 0.2502, 0.2449, 0.7272], ["O", 0.0357, 0.2207, 0.4587], ["O", 0.6459, 0.9194, 0.4511], ["Nb", 0.8428, 0.6842, 0.4399], ["O", 0.3134, 0.35, 0.4635], ["Nb", 0.3505, 0.6656, 0.4271], ["O", 0.4375, 0.1884, 0.4315], ["O", 0.7932, 0.6385, 0.8473], ["O", 0.576, 0.5632, 0.3131], ["O", 0.4716, 0.6619, 0.6126], ["N", 0.2869, 0.834, 0.2556], ["Nb", 0.9354, 0.7856, 0.3078], ["O", 0.3828, 0.4037, 0.6343], ["Nb", 0.8318, 0.352, 0.7422], ["Nb", 0.6894, 0.4922, 0.2909], ["Nb", 0.4049, 0.5722, 0.7956], ["O", 0.1153, 0.1606, 0.6791], ["Nb", 0.2019, 0.2269, 0.4285], ["O", 0.6139, 0.1549, 0.5487], ["O", 0.0298, 0.5839, 0.6129], ["Nb", 0.5071, 0.1887, 0.4957], ["Nb", 0.6806, 0.762, 0.2865], ["N", 0.8206, 0.6582, 0.5146], ["O", 0.701, 0.5962, 0.4082], ["Nb", 0.1269, 0.5113, 0.5879], ["O", 0.976, 0.7747, 0.3808], ["Nb", 0.1238, 0.9316, 0.416], ["O", 0.0967, 0.7199, 0.6946], ["O", 0.5692, 0.528, 0.5483], ["O", 0.0444, 0.1647, 0.5785], ["Nb", 0.1694, 0.988, 0.5389], ["N", 0.9892, 0.3631, 0.3217], ["O", 0.4686, 0.7399, 0.8186], ["O", 0.8401, 0.8612, 0.3314], ["O", 0.3846, 0.5596, 0.3835], ["Nb", 0.7563, 0.9147, 0.3981], ["O", 0.3786, 0.2306, 0.694], ["Nb", 0.0274, 0.7335, 0.6311], ["Nb", 0.9662, 0.5089, 0.3607], ["N", 0.5139, 0.0805, 0.3507], ["O", 0.1452, 0.4015, 0.5362], ["Nb", 0.107, 0.4102, 0.8054], ["Nb", 0.3504, 0.8529, 0.5464], ["O", 0.0735, 0.0257, 0.3699], ["Nb", 0.4629, 0.2959, 0.6268], ["O", 0.2491, 0.5541, 0.2959], ["Nb", 0.4163, 0.55, 0.3119], ["N", 0.5283, 0.9108, 0.5534], ["O", 0.7989, 0.3396, 0.6634], ["N", 0.0028, 0.4631, 0.7578], ["N", 0.065, 0.7215, 0.8051], ["N", 0.8557, 0.8608, 0.444], ["O", 0.7271, 0.8962, 0.2405], ["Nb", 0.9625, 0.2471, 0.3904], ["O", 0.9774, 0.9159, 0.8207], ["Nb", 0.5288, 0.0211, 0.6261], ["N", 0.8411, 0.6473, 0.6303], ["O", 0.5702, 0.3438, 0.3336], ["Nb", 0.7484, 0.0915, 0.7951], ["O", 0.094, 0.8014, 0.4695], ["O", 0.3271, 0.808, 0.4664], ["N", 0.2292, 0.6683, 0.545], ["O", 0.8623, 0.9795, 0.651], ["Nb", 0.0558, 0.1053, 0.8194], ["Nb", 0.1375, 0.3547, 0.2821], ["O", 0.4613, 0.2606, 0.5499], ["O", 0.6647, 0.4222, 0.231], ["O", 0.6893, 0.7857, 0.5521], ["O", 0.2304, 0.5828, 0.7832], ["Nb", 0.5286, 0.652, 0.5475], ["O", 0.1339, 0.2978, 0.3704], ["Nb", 0.1522, 0.6796, 0.7569], ["N", 0.5501, 0.9456, 0.6861], ["O", 0.4978, 0.6963, 0.2696], ["O", 0.0868, 0.2658, 0.7731], ["O", 0.9583, 0.332, 0.5942], ["N", 0.9903, 0.9311, 0.5572], ["Nb", 0.7826, 0.2846, 0.5966], ["N", 0.2075, 0.1391, 0.7821], ["O", 0.8291, 0.2447, 0.5125], ["N", 0.781, 0.4172, 0.5566], ["Nb", 0.4283, 0.9587, 0.4003], ["O", 0.0909, 0.3707, 0.2211], ["O", 0.3352, 0.1241, 0.2883], ["H", 0.3646, 0.8775, 0.2327], ["H", 0.9155, 0.3267, 0.2957], ["H", 0.7987, 0.9434, 0.2179], ["H", 0.2291, 0.87, 0.2489], ["H", 0.2058, 0.2365, 0.8972], ["H", 0.6279, 0.5896, 0.8281], ["H", 0.7902, 0.5673, 0.8647], ["H", 0.0068, 0.3276, 0.8949]]}, "definitions": "The barrier for holes is the channel's valence edge less the insulator's, and that for electrons is the insulator's conduction edge less the channel's. By our own rule, the glass's valence edge passes over one filled level for every 20 anions, which in oxides usually puts it 0.2 to 0.7 eV under the highest, and with nitrogen can put it further. Its conduction edge passes over up to as many empty levels that are spread over fewer than ten atoms.", "run_times": ["r²SCAN and HSE06 on the channel in our DFT code, 2 runs (3 to 12 atoms): 17 to 235 s each on 16 vCPUs (AMD EPYC, Intel Xeon).", "melt, quench and vibrations of the glass with PET-MAD, 6 runs (102 atoms): 967 to 1,585 s each on 4 vCPUs (AMD EPYC, Intel Xeon).", "r²SCAN relaxation of the glass in our DFT code, 6 runs (102 atoms): 136 to 446 s each on 16 vCPUs (AMD EPYC).", "levels of the glass in our DFT code, once with HSE06 and twice with dielectric-dependent PBE0, 6 runs (102 atoms): 248 to 392 s each on 16 vCPUs (AMD EPYC).", "melt and quench of the film with PET-MAD, 16 runs (151 atoms): 1,880 to 4,474 s each on 4 vCPUs (AMD EPYC).", "relaxation of the sheet on the film with PET-MAD and D3, 16 runs (187 atoms): 391 to 806 s each on 4 vCPUs (AMD EPYC).", "r²SCAN+rVV10 relaxation of the stack in our DFT code, 16 runs (187 atoms): 112 to 681 s each on 16 vCPUs (AMD EPYC, Intel Xeon)."]}